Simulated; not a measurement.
{"formula": "La2CuAsS5", "space_group": "Cmc2_1", "property": "relaxed structure and formation energy", "method": {"name": "r²SCAN", "program": "dft", "known_error": "On compounds other than oxides and halides in our tests, it missed measured formation enthalpies by 0.06 eV per atom and volumes by 1.6% on average. Its competing phases and elements may have used any of our builds. Put on one zero, their energies agreed within 0.13 meV per atom in nine of ten, but about one magnetic run in fifty ended in another state."}, "notes": ["A learned potential took the relaxation's first steps, and DFT finished it. No distortion of lower symmetry was looked for, except any that an order of spins or orbitals brings, so the crystal may be unstable against one.", "The hull is built from a list of measured and predicted phases of these elements, in the same method. Most of those were relaxed by a learned potential and then loosely by DFT, which in a few left the potential's cell as it was.", "In our tests the cohesive energies of 22 transition metals missed by 0.4 eV per atom on average, and a compound carries its elements' errors in proportion.", "A label such as La1 counts that element's sites, in the structure's order.", "Our list of phases has no other structure of this formula, so none was compared.", "r²SCAN puts Cu's and Ag's filled d levels too high, so such a compound's gap is typically 0.6 to 1.1 eV too narrow, and can close."], "values": {"formation_energy_eV_per_atom": -1.425, "energy_above_hull_meV_per_atom": 109, "cohesive_energy_eV_per_atom": 4.69, "band_gap_eV": 0.82, "gap_is_direct": false, "least_direct_gap_eV": 1.27, "density_g_per_cm3": 4.79, "volume_Å3_per_atom": 22.2, "magnetic_order": "none", "dimensions_of_bonding": 3, "is_polar": true, "nearest_neighbours_Å": {"Cu–S": 2.26, "As–S": 2.45, "La–S": 2.92}, "neighbours": {"La1": "8 S at 2.92 to 3.34 Å and 2 Cu at 3.24 Å", "La2": "8 S at 2.98 to 3.17 Å and 1 Cu at 3.11 Å [1 more S at 3.96 Å]", "Cu": "4 S (1 at 2.26, 2 at 2.28 and 1 at 2.60 Å) and 3 La (1 at 3.11 and 2 at 3.24 Å) [CuS₄, with angles of 89, 102, 117 and 126°]", "As": "5 S at 2.45 to 2.63 Å [AsS₅ trigonal bipyramid]", "S1": "2 As at 2.45 Å (112° apart) and 2 La at 3.00 and 3.17 Å", "S2": "1 As at 2.55 Å, 1 Cu at 2.60 Å (As–S–Cu 155°) and 3 La (2 at 2.92 and 1 at 3.12 Å)", "S3": "2 Cu at 2.28 Å (126° apart), 1 As at 2.63 Å and 3 La (2 at 2.98 and 1 at 3.34 Å)", "S4": "1 Cu at 2.26 Å and 4 La (2 at 2.97 and 2 at 3.00 Å)", "S5": "1 As at 2.48 Å and 4 La (2 at 3.03 and 2 at 3.05 Å)"}, "lowest_mixture_of_other_formulas": [{"formula": "La4As2S9", "space_group": "Pbcn", "share_of_atoms": 0.614, "formation_energy_eV_per_atom": -1.77, "structure_is_by_analogy": true}, {"formula": "LaCuS2", "space_group": "Pnma", "share_of_atoms": 0.234, "formation_energy_eV_per_atom": -1.706, "structure_is_from": "our own calculations"}, {"formula": "Cu9As4S12", "space_group": "R3", "share_of_atoms": 0.146, "formation_energy_eV_per_atom": -0.323, "structure_is_by_analogy": true}, {"formula": "As", "share_of_atoms": 0.006}], "energy_above_that_mixture_meV_per_atom": 109}, "structure": {"cell": {"a": 4.062, "b": 17.313, "c": 11.367}, "sites": [["La", "4a", 0, 0.1175, 0], ["La", "4a", 0, 0.1215, 0.3764], ["Cu", "4a", 0, 0.2455, 0.5748], ["As", "4a", 0, 0.4098, 0.2099], ["S", "4a", 0, 0.0355, 0.6229], ["S", "4a", 0, 0.3014, 0.3625], ["S", "4a", 0, 0.3091, 0.0368], ["S", "4a", 0, 0.3538, 0.6854], ["S", "4a", 0, 0.4919, 0.3892]], "relaxed_in": "r²SCAN", "before_relaxation": {"source": "a calculated one from the Alexandria database", "space_group": "Cmc2_1", "cell": {"a": 4.063, "b": 17.366, "c": 11.395}, "sites": [["La", "4a", 0, 0.1164, 0], ["La", "4a", 0, 0.1218, 0.3768], ["Cu", "4a", 0, 0.2472, 0.5745], ["As", "4a", 0, 0.409, 0.2091], ["S", "4a", 0, 0.0368, 0.6183], ["S", "4a", 0, 0.3023, 0.3629], ["S", "4a", 0, 0.3088, 0.0361], ["S", "4a", 0, 0.3557, 0.6854], ["S", "4a", 0, 0.4923, 0.3889]]}}, "notes_on_the_results": {"notes": ["Through its 8 S, La1 shares faces with 3 La and 2 Cu, edges with 3 La and 2 As, and corners with 4 La and 3 As. Through its 8 S, La2 shares faces with 3 La and 1 Cu, edges with 3 La and 2 As, and corners with 4 La, 4 Cu and 3 As. Through its 4 S, Cu shares faces with 3 La, and corners with 4 La, 2 Cu (Cu–S–Cu 126°) and 3 As. Through its 5 S, As shares edges with 4 La, and corners with 6 La, 3 Cu and 2 As (As–S–As 112°).", "The formation energy is relative to double hcp La, fcc Cu, black As (not its usual form) and orthorhombic S₈.", "No moments survive from a start with parallel spins.", "The band gap is indirect, from a point near k = (0.37, 1, 0) to the zone-boundary point k = (0, 1, 0). The least direct gap lies at a point near k = (0.46, 1, 0). Here k is in the reciprocal axes of the conventional cell."]}, "run_times": {"relaxation_and_ground_state": ["The learned potential PET-MAD, first guess at the structure, which DFT may not use (18 atoms): 15 s on 4 vCPUs (AMD EPYC).", "r²SCAN single point, 2 runs (18 atoms): 34 s (24 k-points, spin-polarised) and 39 s (120 k-points) on 4 vCPUs (AMD EPYC).", "r²SCAN single point (18 atoms, 160 k-points): 28 s on 16 vCPUs (AMD EPYC).", "r²SCAN relaxation (18 atoms, 81 k-points, 11 steps): 40 s on 16 vCPUs (AMD EPYC).", "r²SCAN single point with band energies, 2 runs (18 atoms, 81 k-points): 17 s (bands at 38 k-points) and 36 s (bands at 107 k-points) on 16 vCPUs (AMD EPYC).", "r²SCAN single point with band energies (18 atoms, 81 k-points, bands at 10 k-points): 34 s on 4 vCPUs (AMD EPYC).", "Together these used 40 vCPU-minutes."]}}